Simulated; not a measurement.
{"formula": "Co3PdN", "space_group": "Pm-3m", "property": "plasma frequency and Fermi velocity", "method": {"name": "r²SCAN", "program": "The DFT code and BoltzTraP2 26.3.1", "known_error": "In our tests on 28 metals, its plasma frequencies missed the measured ones by 13% in the median and were mostly too high, most of all in the magnets Fe and FeSn, at 1.7 and 2.6 times the measured."}, "notes": ["BoltzTraP2 interpolated the bands from 330 irreducible k-points. The sums over the Fermi surface are at 300 K, without spin–orbit coupling. The plasma frequency is Drude's, unscreened. All electrons are taken to have one mean free path λ, which isn't calculated. Correlations that make electrons heavier are left out.", "These are the figures of the magnetic order that is given, and can change much with that order.", "The remaining notes are on the crystal's structure and ground state.", "r²SCAN can give a metal moments that are too large, or that the real one lacks, and can choose the wrong order."], "values": {"plasma_frequency_eV": 2.91, "rms_fermi_velocity_1e5_m_per_s": 2.04, "resistivity_times_mean_free_path_1e-16_ohm_m2": 14.6, "spin_polarisation_of_current_percent": 3}, "structure": {"cell": {"a": 3.79}, "sites": [["Co", "3c", 0, 0.5, 0.5], ["Pd", "1a", 0, 0, 0], ["N", "1b", 0.5, 0.5, 0.5]], "relaxed_in": "r²SCAN", "starting_structure": "a calculated one, made by putting other elements into a structure from the Materials Project or the Crystallography Open Database and relaxing it with the learned potential PET-OMat"}, "ground_state": {"method": "r²SCAN", "program": "dft", "energy_above_hull_meV_per_atom": 0, "magnetic_order": "ferromagnetic"}, "notes_on_the_results": {"notes": ["The mean plasma frequency is 2.08 eV for the majority spin and 2.03 eV for the minority spin, which add in squares. In these sums the two spins have 0.07 and 0.78 states per eV and atom, with root-mean-square velocities of 5.16 and 1.49 × 10⁵ m/s. With one relaxation time, the current's spin polarisation is 3%, in favour of the majority spin."]}, "run_times": {"this_property": ["r²SCAN single point with band energies, 5 runs (5 atoms, 1,458 k-points, spin-polarised): from 13 s (bands at 60 k-points) to 33 s (bands at 330 k-points) on 4 vCPUs (AMD EPYC), summing to 1.9 min.", "BoltzTraP2, band interpolation and Boltzmann transport, 3 runs (5 atoms): from 8 s (8 bands, 60 irreducible k-points) to 13 s (11 bands, 330 irreducible k-points) on 4 vCPUs (AMD EPYC), summing to 31 s.", "Together these used 9.5 vCPU-minutes."]}}